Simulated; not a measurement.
{"step": "N• + H₂ → N–H + H", "site": "a dangling bond on N, backed by two Si", "place": "1.6 Å into the amorphous Si₃N₄ from interface 1, Si(001) under Si₃N₄", "stack": "Si₃N₄ on Si(001)", "series": ["the step X• + H₂ → X–H + H (X is the site's own atom), at the dangling bonds in a stack of Si₃N₄ on Si(001)"], "model": "The clean cell has 253 atoms and is 11.5 × 11.5 Å in the plane. It repeats 19 Å of Si and 10 Å of amorphous Si₃N₄, with no vacuum. In the plane the Si has r²SCAN's lattice constant (a = 5.444 Å). The film is one small network of about 2.9 g/cm³, which stands in for the glass. 12% of its atoms are H, which its band edges and permittivity leave out. The channel's atoms with one, two and three bonds to N number 1, 6 and 2 at interface 1, and 2, 5 and 3 at interface 2. The cell has one twofold N atom and one fourfold N atom. The cell is one of 48 networks that were annealed by switching bonds under a model of springs, with 18 H atoms on chosen sorts of site. The learned potential PET-MAD relaxed the lowest, and r²SCAN chose among eight for a low energy, a clean gap, a small field in the channel and a usual density. The cell was aged until 47 anneals and pushes with PET-MAD proposed nothing that r²SCAN put 0.01 eV lower. r²SCAN then relaxed its atoms and its period. A real interface has many local structures, and this is only one.", "method": "Plane-wave PAW DFT in our DFT code, with waves that fade out about a cutoff of 510 eV and end at 561, the one k-point (¼, ¼, ¼) and 0.01 eV of Gaussian smearing. A model of springs sketched routes for this step, with its possible partners and the sides from which they meet. PET-MAD and another learned potential followed those, and proposed 3 routes. The meta-GGA r²SCAN took a single point at each one's top, and relaxed the ends of each, with all atoms free in a fixed lattice. It ran a climbing-image nudged elastic band of five inner images on 2 of them, and the one with about the lowest top is given, with a preference for the named bonds and for low ends. The screened hybrid HSE06 then relaxed that route's ends and band again. The values in the double range-separated hybrid HISS and the long-range corrected hybrid LC-ωPBE are single points on HSE06's structures. The values in r²SCAN+rVV10 and the GGA RPBE are single points on r²SCAN's structures. The periodic images of each stage's fitted dipole are removed by this study's own model of layered dielectrics. Every functional's start, top and end were solved with a search for lower electronic states. This is one step at one site of one model, and another mechanism can be lower. The energies have no vibrations, tunnelling or temperature.", "known_errors": "Against 10 measured activation energies of H₂'s reaction with dangling bonds and of the H's loss, with zero-point terms, HSE06 was 0.35 eV off on average (16% of their size). That missed our marks, but beat predicting no change between like cases. The others' mean misses were: HISS 0.36 eV (17%), r²SCAN 0.39 eV (18%). At the Si and Ge of a channel, its barriers counted from H₂ in the gas were on average 0.33 eV too low (21%), and its energies to free an H atom 0.48 eV too high (18%). Some of the measured barriers count from H₂ dissolved in the oxide, which could move that first error by 0.1 eV (6%) either way. Those are all in Si, SiGe, SiC or SiO₂, and no other material's, passivant's or step's energy was checked. In 162 cases drawn at random, a wider search from another seed found a top over 0.1 eV lower in r²SCAN for 11, by up to 1.05 eV (65% of its barrier). In 124 cases, VASP's r²SCAN barrier on the same structures differed by 0.01 eV on average (0.9%). A site alone was relaxed once from the clean stack's structure, with no search for lower forms. ", "notes": ["In HSE06 and r²SCAN the step between the relaxed ends differs from its name, as Si117–N133 also breaks."], "conventions": "The reaction energy is the end's less the start's. Each is this route's own local minimum, with the reactants or the products side by side, and their lowest form can lie well under it. Atoms keep their numbers in the clean stack, but for added ones and the site's own H, which follow those, and z runs across the layers. Each near atom is given in one periodic image, so a bond may cross the cell's edge. An IAO charge is an atom's charge in our DFT code's intrinsic atomic orbitals.", "bonds_in_HSE06": {"broken": ["Si117–N133", "H254–H255"], "formed": ["N133–H254"]}, "reverse_barrier_eV": {"HSE06": 0.91, "HISS": 1.1, "LC-ωPBE": 1.19, "r²SCAN": 0.79, "r²SCAN+rVV10": 0.81, "RPBE": 0.58}, "agreement_of_the_functionals": {"spread_of_the_barrier": "0.25 eV, or 19% of HSE06's barrier", "all_give_the_reaction_energy_one_sign": true}, "paths": {"HSE06": {"distance_along_it_angstrom": [0.0, 0.63, 1.3, 1.95, 2.56, 3.18, 3.85], "uncorrected_energy_eV": [0.0, 0.11, 0.61, 1.32, 0.75, 0.47, 0.41], "lengths_angstrom": {"Si117–N133": [1.84, 1.88, 2.3, 2.83, 2.97, 3.08, 3.09], "N133–H254": [2.73, 2.47, 2.03, 1.29, 1.02, 1.01, 1.01], "H254–H255": [0.75, 0.75, 0.74, 0.9, 1.59, 2.1, 2.56]}}, "r²SCAN": {"distance_along_it_angstrom": [0.0, 0.67, 1.34, 2.0, 2.59, 3.19, 3.78], "uncorrected_energy_eV": [0.0, 0.12, 0.6, 1.27, 0.8, 0.53, 0.47], "lengths_angstrom": {"Si117–N133": [1.85, 1.9, 2.38, 2.86, 2.98, 3.1, 3.09], "N133–H254": [2.72, 2.47, 2.02, 1.26, 1.02, 1.01, 1.01], "H254–H255": [0.75, 0.74, 0.74, 0.94, 1.61, 2.11, 2.52]}}}, "hydrogen's_vibrations_in_r²SCAN": {"moving_atoms_with_all_others_held": ["H254", "H255"], "harmonic_modes_per_cm": {"start": [292, 489, 531, 584, 740, 4182], "top": ["1341i", 429, 498, 875, 1200, 1651], "end": [259, 404, 516, 524, 1167, 3382]}, "zero_point_energy_to_add_eV": {"barrier": {"H": -0.134, "D": -0.095}, "reverse_barrier": {"H": -0.099, "D": -0.07}, "reaction_energy": {"H": -0.035, "D": -0.025}}}, "electrons_in_HSE06": {"gap of Si, eV": 1.13, "start": {"iao_charges": {"H254": 0.08, "H255": -0.07, "N133": -1.08}, "hirshfeld_spins": {"Si158": 0.29, "Si108": 0.12, "N133": 0.11, "Si117": 0.11}, "localised orbitals over the valence edge of Si": [{"eV": 0.18, "spin": "up", "filling": 1.0, "largest_shares": {"Si158": 0.2, "Si108": 0.13, "Si117": 0.09, "N133": 0.08}}]}, "top": {"iao_charges": {"H254": 0.15, "H255": -0.05, "N133": -0.94}, "hirshfeld_spins": {"N133": 0.34, "H255": 0.24, "H254": 0.05}, "localised orbitals over the valence edge of Si": [{"eV": 0.7, "spin": "down", "filling": 0.0, "largest_shares": {"N133": 0.28, "H255": 0.25, "H254": 0.07}}]}, "end": {"iao_charges": {"H254": 0.31, "H255": 0.0, "N133": -1.03}, "hirshfeld_spins": {"H255": 0.59}}}, "ends_in_HSE06": {"start": [{"atom": "H254", "bonds_angstrom": {"H255": 0.753}}, {"atom": "H255", "bonds_angstrom": {"H254": 0.753}}, {"atom": "N133", "bonds_angstrom": {"Si158": 1.685, "Si186": 1.754, "Si117": 1.844}, "bond_angles_degrees": [90.5, 131.6, 132.8]}], "end": [{"atom": "H254", "bonds_angstrom": {"N133": 1.013}}, {"atom": "H255", "bonds_angstrom": {}}, {"atom": "N133", "bonds_angstrom": {"H254": 1.013, "Si158": 1.684, "Si186": 1.74}, "bond_angles_degrees": [112.0, 113.6, 126.4]}]}, "near_atoms_in_HSE06_angstrom": {"start": {"H255": [-0.21, -0.48, -0.3], "H254": [-0.12, 0.27, -0.27], "H140": [1.31, -0.67, 1.05], "N133": [1.09, 0.21, -2.72], "N250": [0.03, 2.11, 0.61], "N139": [1.14, -0.64, 2.05], "N251": [-1.52, 0.34, 2.1], "Si175": [-0.52, -1.08, 2.4], "Si158": [0.18, -1.18, -2.42], "N227": [-1.03, -2.19, -1.67], "Si178": [-0.63, 1.8, 2.15], "N233": [-0.78, -2.63, 1.45], "N208": [-1.91, 2.03, -1.18], "Si159": [-1.43, -3.0, -0.16], "Si186": [2.6, 0.77, -2.03], "Si168": [1.49, 2.78, 0.2], "N239": [2.13, 2.18, -1.24], "N229": [3.28, -0.55, -1.03], "N238": [1.36, -2.4, -2.18], "N242": [-3.74, -0.02, -0.3], "Si191": [-3.31, 1.12, -1.59], "Si184": [3.02, -1.98, -2.02], "Si174": [1.58, 3.63, -2.04], "N212": [0.06, 3.52, -2.95], "Si117": [0.34, 0.37, -4.39], "N219": [3.64, 1.13, -3.41]}, "top, those over 0.1 Å from the start": {"H255": [0.0, 0.0, 0.0], "H254": [0.43, 0.3, -0.74], "N133": [0.93, 0.36, -1.92], "N250": [0.06, 2.23, 0.62], "Si158": [0.24, -1.04, -2.54], "N227": [-0.94, -2.05, -1.72], "Si159": [-1.34, -2.88, -0.22], "Si186": [2.61, 0.81, -1.82], "Si168": [1.53, 2.91, 0.25], "N239": [2.33, 2.32, -1.13], "N229": [3.37, -0.57, -0.98], "N238": [1.43, -2.31, -2.4], "Si117": [0.01, 0.13, -4.59], "N219": [3.49, 1.09, -3.35]}, "end, those over 0.1 Å from the start": {"H255": [-1.17, -0.39, 0.02], "H254": [0.35, 1.07, -1.43], "H140": [1.31, -0.53, 1.01], "N133": [0.97, 0.29, -1.61], "N250": [0.07, 2.2, 0.58], "Si158": [0.24, -0.98, -2.43], "N227": [-0.95, -2.07, -1.72], "Si159": [-1.33, -2.87, -0.2], "Si186": [2.63, 0.8, -1.76], "Si168": [1.54, 2.91, 0.25], "N239": [2.34, 2.35, -1.14], "N229": [3.44, -0.58, -0.99], "N238": [1.44, -2.24, -2.37], "N212": [0.1, 3.43, -2.92], "Si117": [-0.02, 0.12, -4.53], "N219": [3.47, 1.08, -3.32]}}, "other_routes_in_r²SCAN": ["Its top lies 0.00 eV over the given one's, and in it Si117–N133 also breaks, H119–Si158 also breaks, Si116–H119 also forms and Si117–Si158 also forms."], "run_times": ["r²SCAN relaxation in our DFT code (253 atoms): 48 s on 16 vCPUs (AMD EPYC).", "r²SCAN single point with a search for lower states in our DFT code, 2 runs (252 to 253 atoms): 81 to 359 s each on 16 vCPUs (AMD EPYC).", "sketches of the reaction's routes from a model of springs, 2 runs: 4 to 6 s each on 2 vCPUs (AMD EPYC).", "searches for saddles and their ends with a learned potential, and not DFT, 2 runs (254 atoms): 40 to 52 s each on one shared H100.", "r²SCAN single point in our DFT code, 8 runs (254 atoms): 77 to 244 s each on 16 vCPUs (AMD EPYC, Intel Xeon).", "r²SCAN relaxation of a reaction's end in our DFT code, 17 runs (252 to 254 atoms): 113 to 649 s each on 16 vCPUs (AMD EPYC, Intel Xeon).", "search of the reaction's routes with the learned potential PET-MAD, 2 runs (254 atoms): 1,006 to 1,351 s each on 16 vCPUs (AMD EPYC).", "r²SCAN elastic band in our DFT code, 6 runs (254 atoms): 1,966 to 6,939 s each on 16 vCPUs (AMD EPYC, Intel Xeon, Intel Xeon 6975P-C).", "r²SCAN single point with a search for lower states in our DFT code, 3 runs (254 atoms): 12 to 20 s each on one H100.", "HSE06 relaxation in our DFT code (253 atoms): 280 s on 16 vCPUs (AMD EPYC).", "HSE06 single point with a search for lower states in our DFT code (253 atoms): 389 s on 32 vCPUs (AMD EPYC).", "HSE06 relaxation of a reaction's end in our DFT code, 3 runs (252 to 254 atoms): 23 to 47 s each on one H100.", "HSE06 elastic band in our DFT code (254 atoms): 248 s on one H100.", "HSE06 single point with a search for lower states in our DFT code, 3 runs (254 atoms): 38 to 47 s each on one H100.", "HSE06 single point with a search for lower states in our DFT code (252 atoms): 50 s on one H200.", "HISS single point with a search for lower states in our DFT code, 3 runs (254 atoms): 57 to 65 s each on one H100.", "HISS single point with a search for lower states in our DFT code (253 atoms): 376 s on 32 vCPUs (AMD EPYC).", "HISS single point with a search for lower states in our DFT code (252 atoms): 68 s on one H200.", "RPBE single point with a search for lower states in our DFT code, 4 runs (252 to 254 atoms): 12 to 22 s each on one H100.", "RPBE single point with a search for lower states in our DFT code (253 atoms): 102 s on 16 vCPUs (AMD EPYC).", "r²SCAN+rVV10 single point with a search for lower states in our DFT code, 4 runs (252 to 254 atoms): 12 to 23 s each on one H100.", "r²SCAN+rVV10 single point with a search for lower states in our DFT code (253 atoms): 123 s on 16 vCPUs (AMD EPYC).", "LC-ωPBE single point with a search for lower states in our DFT code, 4 runs (252 to 254 atoms): 74 to 134 s each on one H100.", "LC-ωPBE single point with a search for lower states in our DFT code (253 atoms): 68 s on one H200.", "r²SCAN displacements of hydrogen in our DFT code, 3 runs (254 atoms): 374 to 1,204 s each on 16 vCPUs (AMD EPYC, Intel Xeon)."]}